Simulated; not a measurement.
{"formula": "CaNb2O4", "space_group": "Pbcm", "property": "surface energy and band edges", "of": {"face": "(1 1 0)", "termination": "2 Nb, with 4 O at 0.22 Å and Ca at 0.49 Å beneath it as cut"}, "method": {"name": "r²SCAN on a slab", "program": "dft", "known_error": "In our r²SCAN tests on ten faces, ionisation energies were 0.8 eV too low on average and up to 1.7 (MgO and ZnO), and seven faces' affinities 0.4 eV off on average and up to 1.2; the surface energy is untested."}, "notes": ["The band edges given are the crystal's own.", "The surface stress is rough: in our test on one face of a metal, it went from 0.8 to 1.9 N/m with the mesh and the thickness.", "The slab is bare and stoichiometric. A learned potential (PET-OMat) chose its cut and starting positions, from which r²SCAN relaxed it, with its middle held. A reconstruction may have been missed.", "The remaining notes are on the crystal's structure and ground state.", "The gap in r²SCAN is typically 20 to 30% too narrow, by our tests."], "caution": "Some of these results are doubtful; see the notes after them.", "structure": {"cell": {"a": 5.058, "b": 11.896, "c": 5.844}, "sites": [["Ca", "4d", 0.1914, 0.0038, 0.25], ["Nb", "4c", 0.3441, 0.25, 0], ["Nb", "4d", 0.1596, 0.7463, 0.25], ["O", "4d", 0.4859, 0.8565, 0.25], ["O", "4d", 0.494, 0.6401, 0.25], ["O", "8e", 0.0075, 0.1378, 0.5043]], "relaxed_in": "r²SCAN", "starting_structure": "a measured one from the Crystallography Open Database", "slab": {"atoms": 140, "thickness_A": 23.3, "surface_cell": {"a": 5.84, "b": 12.93, "gamma": 90.0}}}, "values": {"surface_energy_J_per_m2": 1.91, "ionisation_energy_eV": 3.66, "electron_affinity_eV": 2.14, "work_function_eV": 3.44, "gap_at_face_eV": 0.0, "tensile_surface_stress_averaged_over_directions_N_per_m": 2.0, "outer_atoms_move_out_from_slab_middle_A": {"Nb": -0.02}}, "ground_state": {"method": "r²SCAN", "program": "dft", "energy_above_hull_meV_per_atom": 0, "magnetic_order": "none"}, "notes_on_the_results": {"notes": ["The face has states of its own at the Fermi level. Moments or a larger reconstruction could open a gap and lower the energy.", "A calculation of the band edges in HSE06 failed.", "The cut breaks 10.6 Nb–Nb (2.91 Å), 10.6 Nb–O (2.11 Å) and 7.9 Ca–O (2.30 to 2.43 Å) bonds per nm², for the two new faces together.", "Another cut of this face gives 1.76 J/m²."]}, "run_times": {"this_property": ["The learned potential PET-OMat, first guess at the structure, which DFT may not use (28 atoms): 9 s on 4 vCPUs (AMD EPYC).", "The learned potential PET-OMat, screening and relaxations of candidate slabs, 5 runs: from 10 s (at most 128 atoms) to 9.8 min (at most 128 atoms, 12 faces) on 16 vCPUs (AMD EPYC), summing to 22 min.", "r²SCAN relaxation in a fixed cell, 9 runs (cell with vacuum): from 50 s (28 atoms, 12 k-points, 4 steps) to 71 min (140 atoms, 4 k-points, 13 steps) on 16 vCPUs (AMD EPYC), summing to 3.9 h.", "r²SCAN single point, 13 runs: from 21 s (28 atoms, 120 k-points) to 14 min (196 atoms, 9 k-points, cell with vacuum) on 16 vCPUs, summing to 47 min.", "r²SCAN single point, 2 runs (28 atoms): 41 s (90 k-points) and 41 s (12 k-points, cell with vacuum) on 4 vCPUs (Intel Xeon).", "r²SCAN single point (140 atoms, 50 k-points, cell with vacuum): 9.8 min on 32 vCPUs (AMD EPYC).", "r²SCAN single point with band energies, 3 runs (cell with vacuum): from 2.5 min (56 atoms, 30 k-points, bands at 28 k-points) to 50 min (140 atoms, 15 k-points, bands at 18 k-points) on 16 vCPUs, summing to 95 min.", "r²SCAN single point with band energies, 2 runs (28 atoms, 24 k-points, bands at 1 k-point): 23 to 35 s each on 4 vCPUs.", "r²SCAN single point with band energies (140 atoms, 50 k-points, bands at 18 k-points, cell with vacuum): 11 min on 32 vCPUs (AMD EPYC).", "HSE06 single point with band energies (28 atoms, 24 k-points, bands at 3 k-points): 2.8 min on 16 vCPUs (AMD EPYC).", "HSE06 single point, 2 runs (cell with vacuum): 4.2 min (28 atoms, 12 k-points) and 96 min (84 atoms, 6 k-points) on 16 vCPUs.", "HSE06 single point, unfinished (84 atoms, 8 k-points, cell with vacuum): 5.0 h on 32 vCPUs (Intel Xeon).", "HSE06 single point, out of memory (140 atoms, 4 k-points, cell with vacuum): 55 s on 16 vCPUs (Intel Xeon).", "Together these used 305 vCPU-hours.", "These runs were for 4 cuts of its faces together."]}}